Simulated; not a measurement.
{"formula": "SrCr2B6", "space_group": "Immm", "property": "altermagnetism and spin splitting", "method": {"name": "r²SCAN", "program": "dft", "known_error": "Its classing of a given order agreed with a second analysis for all 137 antiferromagnets in our tests, so it is as sure as the calculated order and structure."}, "notes": ["The remaining notes are on the crystal's structure and ground state.", "r²SCAN puts the magnetic metals Cr, Fe and Co too low in energy beside many of their compounds, so one that has been made can seem unstable, most of all where that element is among its competing phases.", "r²SCAN can give a metal moments that are too large, or that the real one lacks, and can choose the wrong order."], "values": {"is_altermagnet": false, "largest_spin_moment_within_a_sphere_μB": 1.27}, "structure": {"cell": {"a": 3.088, "b": 6.726, "c": 8.374}, "sites": [["Sr", "2a", 0, 0, 0], ["Cr", "4j", 0.5, 0, 0.3445], ["B", "4h", 0, 0.1338, 0.5], ["B", "8l", 0, 0.2316, 0.3011]], "relaxed_in": "r²SCAN", "starting_structure": "a calculated one from the Alexandria database"}, "ground_state": {"method": "r²SCAN", "program": "dft", "energy_above_hull_meV_per_atom": 86, "magnetic_order": "antiferromagnetic"}, "notes_on_the_results": {"notes": ["In the calculated order, spins are opposed in all of the Cr–Cr pairs at 2.60 Å and in all at 3.09 Å. The real crystal's pattern can be another.", "It isn't an altermagnet, since a translation takes one spin's atoms to the other's, which makes the two spins' bands the same at every k-point. None of the orders that were searched is one."]}}